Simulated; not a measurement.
{"formula": "BaTiGe3O9", "space_group": "P-6c2", "property": "elastic stiffness", "method": {"name": "r²SCAN, from the stresses under strains of about 1% with the atoms relaxed, at 0 K", "program": "dft", "known_error": "In our tests of r²SCAN on semiconductors and insulators without moments, the bulk modulus was typically 6% from the measured one (167 crystals), and the shear modulus 4%, mostly too high (57)."}, "notes": ["The constants are the independent ones, in Voigt's notation, with x along a and y in the plane of a and b.", "The first three moduli are a polycrystal's, as Hill's means of Reuss's and Voigt's bounds, and they give the sound speeds and the Debye temperature. The hydrostatic bulk modulus is a single crystal's, in the limit of zero pressure. The minimum conductivity is Cahill's estimate of what vibrations alone would carry in the same solid fully disordered, at high temperature, and isn't the crystal's.", "An elastically stable crystal can still have unstable vibrations.", "The remaining notes are on the crystal's structure and ground state.", "In a wide-gap oxide of Ti, V, Nb, Ta, Mo or W, the gap in r²SCAN is typically 0 to 15% below the measured edge of absorption, by our tests."], "structure": {"cell": {"a": 6.825, "c": 10.201}, "sites": [["Ba", "2a", 0, 0, 0], ["Ti", "2c", "1/3", "2/3", 0], ["Ge", "6k", 0.4448, 0.0329, 0.25], ["O", "6k", 0.3929, 0.2634, 0.25], ["O", "12l", 0.1088, 0.4199, 0.1078]], "relaxed_in": "r²SCAN", "starting_structure": "a calculated one from the Materials Project"}, "values": {"bulk_modulus_GPa": 105, "shear_modulus_GPa": 47.3, "young_modulus_GPa": 123, "poisson_ratio": 0.3, "elastically_stable": true, "elastic_constants_GPa": {"C11": 159, "C12": 60.3, "C13": 79.6, "C33": 203, "C44": 43.9}, "density_g_per_cm3": 4.42, "hydrostatic_bulk_modulus_GPa": 104, "bulk_modulus_bounds_GPa": [104, 107], "shear_modulus_bounds_GPa": [47.1, 47.5], "universal_anisotropy_index": 0.07, "bulk_over_shear_modulus": 2.22, "young_moduli_along_x_y_z_GPa": [121, 121, 145], "linear_compressibilities_along_x_y_z_per_TPa": [3.88, 3.88, 1.88], "longitudinal_sound_speed_km_per_s": 6.17, "transverse_sound_speed_km_per_s": 3.27, "mean_sound_speed_km_per_s": 3.66, "debye_temperature_K": 445, "minimum_lattice_thermal_conductivity_W_per_m_K": 1.2}, "ground_state": {"method": "r²SCAN", "program": "dft", "energy_above_hull_meV_per_atom": 19, "magnetic_order": "none"}, "run_times": {"this_property": ["r²SCAN relaxation in a fixed cell for the elastic constants, 3 runs (28 atoms, 75 k-points): from 40 s (2 steps) to 2.3 min (6 steps) on 4 vCPUs (Intel Xeon), summing to 4.4 min.", "r²SCAN relaxation in a fixed cell for the elastic constants, 2 runs (28 atoms, 75 k-points): 17 s (4 steps) and 30 s (6 steps) on 16 vCPUs.", "Together these used 30 vCPU-minutes."]}}